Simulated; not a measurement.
{"material": "amorphous SiO₂/largely crystalline HfO₂ with an oxide layer of 75% Mg and 25% Sc", "family": "dipole layers between amorphous silica and largely crystalline hafnia", "design": {"dopant": "Mg", "codopant": "Sc", "share": 25}, "added_cations_1e14_per_cm2": {"Mg": 5.44, "Sc": 1.81}, "method": "Learned potentials made this structure. NEP89 quenched the two films, and PET-MAD relaxed them, and then, with every mass set to 25 u, melted the middle of the stack at 5000 K, held it at 3200 K for 4.5 ps, cooled it to 1400 K in 9 ps and then to 100 K, and relaxed it. r²SCAN at 500 eV (PAW, Γ point, dipole correction) then relaxed it for up to 12 steps, towards 0.12 eV/Å. Atoms tagged 0 stayed where the potentials put them, and those tagged 2 moved as one body. The undoped stacks' and crystalline oxides' values were calculated beforehand in the DFT code, with the same PAW files. A threshold shift is the vacuum step of a blank, which is the same stack with a layer of HfO₂, less this stack's.", "check_against_measurements": "This method missed its check: for six elements, differences between mean shifts were 0.32 V off, where 0.25 was allowed and predicting no change gives 0.44. That supports a large change's direction, and not its size. The other quantities are unchecked. Measured with Sc alone, in other stacks: −0.05 V for a whole film of its oxide, with fixed charge taken out (Adachi et al., ECS Transactions 11(4), 157, 2007).", "limits": "There is no silicon channel, gate metal or fixed charge, and the layer was put at the interface by hand. The potentials have no explicit long-range electrostatics. PET-MAD's energies favour large dipoles more than r²SCAN's do, so it probably exaggerates differences between layers. The slab's free faces can set its gap. The melt's height is fixed by an assumed volume for each oxide, which the added thickness mostly repeats.", "note": "This is one small glass. Its step scatters from glass to glass by 0.6 to 1.2 V, depending on the layer, so only the mean of many is a prediction. A state's shares are as the DFT code divides it among the atoms, and another division would give other shares.", "zero_of_the_shifts": "The blank only adds HfO₂ to HfO₂, which should shift nothing, yet its vacuum step lies 0.26 ± 0.05 V from that of the stack with no layer, for an unknown cause. So the zero of these shifts is unsure by about that much, and those from the blank were mostly more negative than the measured ones.", "threshold_shift_of_all_cells_V": {"mean": -0.385, "standard_error": 0.079, "cells": 128, "mean_from_the_stack_with_no_layer": -0.121}, "r2SCAN": {"vacuum_step_hafnia_less_silica_eV": -1.259, "slab_gap_eV": 3.888, "highest_filled_state_shares": {"O": 0.94, "Si": 0.03, "Hf": 0.0, "Mg": 0.01, "Sc": 0.01}, "lowest_empty_state_shares": {"O": 0.4, "Si": 0.0, "Hf": 0.59, "Mg": 0.0, "Sc": 0.01}, "threshold_shift_V": -0.744, "largest_force_left_eV_per_angstrom": 0.065, "dopants": {"Mg": {"effective_coordination_number": 4.15, "oxygen_bond_angstrom": 2.012, "share_of_its_oxygens_on_Si": 0.62, "share_of_its_oxygens_on_Hf": 0.62}, "Sc": {"effective_coordination_number": 5.17, "oxygen_bond_angstrom": 2.116, "share_of_its_oxygens_on_Si": 0.18, "share_of_its_oxygens_on_Hf": 0.91}}, "Si_O_Si_bridges": 40, "oxygens_on_one_Si": 16, "O_O_bonds": 0}, "structure_from_the_learned_potentials": {"cell_angstrom": [10.5, 10.5, 29.0], "elements": "O O Si O Si Si Si O O O O Si O O O O O O O Si O Si O Si O Si Si O O Si O Si O O O O O Si O O Si O Si Si O O Si O O O O Si Si O O O Si O Si O O O O O O O O Si O Si Si O Hf O O Hf O Hf O O Hf O Hf O O O O O Hf Hf O O Hf O O O O Hf O O Hf O O O O O O O Hf Hf O O O O Hf O Hf O Hf Hf O O Hf Hf Hf O O Hf O O Hf O Hf O O O O Hf O Hf O O O O O Mg O Mg O O O O O Sc O Mg Mg O Mg Sc Mg", "tags": "01110001101101101001010101101101101111000100010111111011000110001001110122111111122221211221121121211211112212212122222112221121222221112211212111111111111111111", "positions_angstrom": [[1.367, 3.552, 9.237], [0.636, 7.316, 13.878], [6.746, 5.099, 9.796], [10.141, 4.101, 14.574], [2.68, 0.043, 7.442], [1.785, 3.06, 7.741], [7.221, 2.867, 6.126], [4.226, 9.974, 12.958], [9.333, 10.022, 11.216], [1.906, 1.447, 7.674], [6.749, 10.093, 11.803], [3.071, 9.083, 12.144], [5.672, 4.278, 8.829], [3.029, 8.401, 17.641], [2.052, 2.759, 13.977], [3.459, 10.0, 8.788], [1.412, 3.848, 16.302], [0.466, 3.497, 6.816], [2.461, 7.602, 8.768], [0.819, 3.079, 14.961], [6.526, 1.433, 5.725], [2.616, 8.919, 16.136], [8.234, 2.994, 7.478], [7.83, 10.384, 10.614], [9.153, 5.465, 6.748], [5.833, 9.473, 13.003], [8.239, 2.824, 11.153], [6.089, 9.77, 6.959], [8.223, 2.711, 12.766], [2.899, 4.142, 16.88], [8.081, 5.749, 9.067], [0.432, 10.253, 10.815], [9.584, 3.407, 10.513], [5.876, 3.805, 6.339], [9.648, 2.849, 17.523], [1.643, 9.814, 11.848], [9.544, 6.663, 15.969], [0.646, 2.991, 10.565], [10.291, 7.312, 8.061], [7.688, 7.738, 7.536], [4.943, 3.433, 7.65], [3.529, 10.238, 15.928], [8.811, 6.591, 7.869], [9.366, 3.856, 6.596], [3.839, 0.305, 6.294], [0.685, 1.345, 10.602], [5.399, 0.698, 6.691], [3.826, 3.553, 12.142], [6.019, 7.882, 12.976], [2.93, 7.645, 12.767], [3.945, 8.674, 10.86], [2.137, 6.903, 13.961], [6.709, 6.471, 12.47], [5.242, 8.067, 8.749], [6.278, 6.26, 10.862], [8.308, 6.482, 12.788], [3.756, 8.474, 9.32], [8.5, 3.417, 5.206], [6.584, 8.789, 8.126], [1.238, 3.798, 11.809], [10.337, 8.326, 18.634], [1.533, 9.385, 7.146], [3.312, 3.668, 7.439], [7.314, 9.8, 9.175], [2.433, 5.313, 13.722], [0.505, 9.265, 9.538], [5.182, 1.82, 7.881], [9.583, 1.504, 16.605], [7.054, 3.894, 10.869], [2.484, 3.918, 12.86], [1.046, 8.33, 8.324], [2.988, 7.526, 15.283], [8.339, 9.534, 22.259], [4.841, 0.469, 23.786], [4.809, 1.578, 19.667], [10.095, 10.409, 19.496], [2.852, 0.25, 18.788], [6.049, 3.465, 16.303], [8.452, 9.452, 20.226], [6.684, 3.271, 18.296], [9.993, 6.83, 19.789], [10.087, 5.402, 21.978], [1.335, 4.283, 22.263], [3.089, 0.146, 21.975], [3.088, 5.393, 21.968], [8.608, 9.117, 15.148], [10.089, 0.151, 21.967], [4.099, 3.84, 15.896], [10.02, 3.255, 19.541], [6.589, 6.869, 23.36], [1.337, 0.468, 23.788], [0.804, 1.617, 19.6], [2.966, 8.54, 19.631], [1.335, 2.91, 23.737], [8.798, 1.54, 19.79], [10.038, 5.218, 18.61], [4.834, 2.911, 23.741], [4.664, 0.095, 17.975], [3.087, 2.867, 21.781], [6.284, 10.258, 14.366], [6.811, 1.928, 19.733], [8.336, 5.722, 23.794], [1.654, 6.792, 19.894], [1.431, 4.055, 20.2], [9.845, 0.173, 17.488], [1.282, 9.522, 20.271], [10.088, 8.124, 21.78], [6.588, 8.123, 21.777], [6.51, 5.195, 19.237], [10.089, 6.872, 23.365], [4.838, 5.72, 23.782], [5.847, 2.498, 14.335], [10.089, 2.875, 21.78], [8.177, 4.082, 20.181], [3.089, 6.866, 23.356], [3.088, 8.119, 21.772], [10.09, 1.618, 23.361], [6.59, 0.15, 21.969], [6.589, 1.616, 23.365], [2.81, 1.999, 19.778], [8.018, 8.641, 17.607], [8.34, 0.468, 23.787], [1.338, 9.533, 22.259], [3.089, 1.616, 23.365], [9.842, 8.478, 16.653], [4.832, 4.43, 20.175], [8.338, 8.163, 23.733], [3.031, 5.353, 19.501], [4.838, 8.161, 23.73], [8.34, 2.91, 23.735], [4.838, 4.278, 22.262], [6.589, 5.398, 21.971], [8.339, 4.285, 22.265], [8.115, 1.286, 15.931], [5.872, 5.475, 17.395], [7.836, 6.747, 19.578], [1.341, 8.162, 23.731], [4.84, 9.532, 22.259], [4.825, 9.364, 20.004], [7.148, 9.914, 16.397], [1.34, 5.721, 23.789], [6.74, 0.234, 18.532], [6.583, 2.871, 21.784], [1.067, 9.191, 16.001], [4.386, 6.863, 19.346], [8.301, 4.565, 13.783], [3.056, 3.329, 18.311], [4.501, 6.987, 17.246], [0.191, 1.655, 15.431], [2.932, 5.642, 17.482], [5.424, 1.393, 16.641], [6.288, 5.208, 13.356], [7.828, 1.472, 10.395], [9.552, 4.799, 16.512], [5.553, 8.866, 17.194], [5.565, 3.593, 12.75], [7.478, 1.474, 14.081], [7.783, 4.249, 15.695], [9.305, 7.532, 14.036], [6.854, 8.643, 19.328], [4.565, 1.016, 14.853]]}, "structure_after_r2SCAN": {"cell_angstrom": [10.5, 10.5, 29.0], "elements": "O O Si O Si Si Si O O O O Si O O O O O O O Si O Si O Si O Si Si O O Si O Si O O O O O Si O O Si O Si Si O O Si O O O O Si Si O O O Si O Si O O O O O O O O Si O Si Si O Hf O O Hf O Hf O O Hf O Hf O O O O O Hf Hf O O Hf O O O O Hf O O Hf O O O O O O O Hf Hf O O O O Hf O Hf O Hf Hf O O Hf Hf Hf O O Hf O O Hf O Hf O O O O Hf O Hf O O O O O Mg O Mg O O O O O Sc O Mg Mg O Mg Sc Mg", "tags": "01110001101101101001010101101101101111000100010111111011000110001001110122111111122221211221121121211211112212212122222112221121222221112211212111111111111111111", "positions_angstrom": [[1.367, 3.552, 9.237], [0.525, 6.821, 13.826], [6.764, 5.059, 9.794], [9.815, 3.658, 14.653], [2.68, 0.043, 7.442], [1.785, 3.06, 7.741], [7.221, 2.867, 6.126], [4.138, 9.736, 13.011], [9.304, 10.044, 11.215], [1.906, 1.447, 7.674], [6.717, 9.811, 11.845], [2.96, 8.872, 12.186], [5.672, 4.278, 8.829], [2.792, 7.908, 17.702], [1.707, 2.43, 13.93], [3.459, 10.0, 8.788], [1.133, 3.395, 16.319], [0.466, 3.497, 6.816], [2.461, 7.602, 8.768], [0.518, 2.659, 14.976], [6.526, 1.433, 5.725], [2.382, 8.446, 16.198], [8.234, 2.994, 7.478], [7.756, 10.295, 10.666], [9.153, 5.465, 6.748], [5.744, 9.201, 13.019], [8.139, 2.695, 11.215], [6.089, 9.77, 6.959], [7.948, 2.529, 12.82], [2.608, 3.607, 16.954], [8.081, 5.749, 9.067], [0.421, 10.198, 10.841], [9.549, 3.112, 10.576], [5.876, 3.805, 6.339], [9.445, 2.332, 17.611], [1.546, 9.646, 11.916], [9.354, 6.17, 15.982], [0.645, 2.884, 10.545], [10.291, 7.312, 8.061], [7.688, 7.738, 7.536], [4.943, 3.433, 7.65], [3.279, 9.781, 16.003], [8.811, 6.591, 7.869], [9.366, 3.856, 6.596], [3.839, 0.305, 6.294], [0.818, 1.251, 10.593], [5.399, 0.698, 6.691], [3.665, 3.009, 12.265], [5.864, 7.611, 13.021], [2.801, 7.43, 12.801], [3.843, 8.554, 10.88], [2.054, 6.538, 13.94], [6.548, 6.207, 12.502], [5.242, 8.067, 8.749], [6.212, 6.162, 10.871], [8.125, 6.153, 12.89], [3.756, 8.474, 9.32], [8.5, 3.417, 5.206], [6.584, 8.789, 8.126], [1.187, 3.726, 11.785], [10.051, 7.768, 18.709], [1.533, 9.385, 7.146], [3.312, 3.668, 7.439], [7.314, 9.8, 9.175], [2.482, 4.976, 13.738], [0.505, 9.265, 9.538], [5.182, 1.82, 7.881], [9.386, 1.005, 16.674], [7.134, 3.874, 10.823], [2.348, 3.573, 12.908], [1.046, 8.33, 8.324], [2.829, 7.108, 15.318], [8.011, 8.92, 22.356], [4.513, -0.144, 23.883], [4.495, 1.025, 19.716], [9.793, 9.85, 19.578], [2.54, -0.308, 18.87], [5.794, 2.953, 16.445], [8.159, 8.849, 20.318], [6.399, 2.716, 18.418], [9.674, 6.305, 19.892], [9.758, 4.788, 22.074], [1.006, 3.669, 22.36], [2.761, -0.468, 22.071], [2.759, 4.78, 22.065], [8.407, 8.658, 15.237], [9.761, -0.463, 22.063], [3.818, 3.227, 16.005], [9.714, 2.692, 19.636], [6.26, 6.256, 23.456], [1.008, -0.146, 23.884], [0.494, 1.042, 19.713], [2.657, 7.984, 19.708], [1.006, 2.296, 23.834], [8.489, 0.967, 19.851], [9.712, 4.679, 18.723], [4.505, 2.298, 23.838], [4.369, -0.457, 18.047], [2.758, 2.254, 21.878], [6.17, 9.918, 14.416], [6.501, 1.354, 19.838], [8.007, 5.108, 23.89], [1.326, 6.224, 19.973], [1.115, 3.479, 20.297], [9.633, -0.331, 17.556], [0.963, 8.943, 20.369], [9.759, 7.511, 21.877], [6.259, 7.509, 21.873], [6.199, 4.623, 19.368], [9.76, 6.258, 23.462], [4.51, 5.106, 23.879], [5.663, 2.101, 14.474], [9.761, 2.261, 21.876], [7.86, 3.504, 20.286], [2.76, 6.253, 23.453], [2.76, 7.505, 21.869], [9.761, 1.004, 23.458], [6.261, -0.463, 22.066], [6.26, 1.002, 23.461], [2.496, 1.439, 19.852], [7.768, 8.164, 17.674], [8.011, -0.146, 23.884], [1.01, 8.919, 22.355], [2.76, 1.003, 23.462], [9.596, 7.963, 16.74], [4.496, 3.855, 20.27], [8.009, 7.55, 23.829], [2.705, 4.8, 19.582], [4.509, 7.548, 23.827], [8.012, 2.296, 23.832], [4.509, 3.665, 22.359], [6.26, 4.784, 22.068], [8.01, 3.671, 22.361], [7.899, 0.836, 16.033], [5.547, 4.912, 17.53], [7.508, 6.187, 19.64], [1.012, 7.548, 23.828], [4.511, 8.919, 22.355], [4.517, 8.796, 20.085], [6.912, 9.456, 16.466], [1.012, 5.107, 23.885], [6.444, -0.321, 18.645], [6.255, 2.258, 21.88], [0.824, 8.663, 16.053], [4.038, 6.308, 19.439], [8.02, 4.3, 13.927], [2.685, 2.785, 18.38], [4.225, 6.461, 17.32], [-0.054, 1.202, 15.452], [2.658, 5.11, 17.548], [5.233, 0.833, 16.726], [6.039, 4.934, 13.334], [7.577, 1.373, 10.503], [9.288, 4.328, 16.634], [5.313, 8.343, 17.256], [5.356, 3.239, 12.949], [7.342, 1.183, 14.175], [7.497, 3.82, 15.83], [9.22, 7.15, 14.075], [6.563, 8.102, 19.364], [4.387, 0.542, 14.925]]}, "run_times": ["melt and quench of 2 cells with the learned potential PET-MAD, 64 runs (161 atoms): 1,972 to 5,791 s each on 4 vCPUs (AMD EPYC, Intel Xeon).", "r²SCAN relaxation, 128 runs (161 atoms): 85 to 767 s each on 16 vCPUs (AMD EPYC, Intel Xeon).", "HSE06 single point, 4 runs (161 atoms): 411 to 1,130 s each on 16 vCPUs (AMD EPYC, Intel Xeon)."]}